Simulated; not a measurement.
{"material": "amorphous SiO₂/largely crystalline HfO₂ with an oxide layer of 75% Ta and 25% Mo", "family": "dipole layers between amorphous silica and largely crystalline hafnia", "design": {"dopant": "Mo", "codopant": "Ta", "share": 75}, "added_cations_1e14_per_cm2": {"Mo": 1.81, "Ta": 5.44}, "method": "Learned potentials made this structure. NEP89 quenched the two films, and PET-MAD relaxed them, and then, with every mass set to 25 u, melted the middle of the stack at 5000 K, held it at 3200 K for 4.5 ps, cooled it to 1400 K in 9 ps and then to 100 K, and relaxed it. r²SCAN at 500 eV (PAW, Γ point, dipole correction) then relaxed it for up to 12 steps, towards 0.12 eV/Å. Atoms tagged 0 stayed where the potentials put them, and those tagged 2 moved as one body. The undoped stacks' and crystalline oxides' values were calculated beforehand in the DFT code, with the same PAW files. A threshold shift is the vacuum step of a blank, which is the same stack with a layer of HfO₂, less this stack's.", "check_against_measurements": "This method missed its check: for six elements, differences between mean shifts were 0.32 V off, where 0.25 was allowed and predicting no change gives 0.44. That supports a large change's direction, and not its size. The other quantities are unchecked. No measured shift was compared for Mo.", "limits": "There is no silicon channel, gate metal or fixed charge, and the layer was put at the interface by hand. The potentials have no explicit long-range electrostatics. PET-MAD's energies favour large dipoles more than r²SCAN's do, so it probably exaggerates differences between layers. The slab's free faces can set its gap. The melt's height is fixed by an assumed volume for each oxide, which the added thickness mostly repeats.", "note": "This is one small glass. Its step scatters from glass to glass by 0.6 to 1.2 V, depending on the layer, so only the mean of many is a prediction. A state's shares are as the DFT code divides it among the atoms, and another division would give other shares.", "zero_of_the_shifts": "The blank only adds HfO₂ to HfO₂, which should shift nothing, yet its vacuum step lies 0.26 ± 0.05 V from that of the stack with no layer, for an unknown cause. So the zero of these shifts is unsure by about that much, and those from the blank were mostly more negative than the measured ones.", "threshold_shift_of_all_cells_V": {"mean": -0.332, "standard_error": 0.071, "cells": 123, "mean_from_the_stack_with_no_layer": -0.061}, "r2SCAN": {"vacuum_step_hafnia_less_silica_eV": -1.331, "slab_gap_eV": 2.842, "highest_filled_state_shares": {"O": 0.94, "Si": 0.0, "Hf": 0.05, "Mo": 0.0, "Ta": 0.0}, "lowest_empty_state_shares": {"O": 0.37, "Si": 0.01, "Hf": 0.03, "Mo": 0.58, "Ta": 0.01}, "threshold_shift_V": 0.381, "largest_force_left_eV_per_angstrom": 0.098, "dopants": {"Mo": {"effective_coordination_number": 4.33, "oxygen_bond_angstrom": 1.816, "share_of_its_oxygens_on_Si": 0.3, "share_of_its_oxygens_on_Hf": 0.4}, "Ta": {"effective_coordination_number": 5.14, "oxygen_bond_angstrom": 1.946, "share_of_its_oxygens_on_Si": 0.08, "share_of_its_oxygens_on_Hf": 0.58}}, "Si_O_Si_bridges": 46, "oxygens_on_one_Si": 4, "O_O_bonds": 0}, "structure_from_the_learned_potentials": {"cell_angstrom": [10.5, 10.5, 30.0], "elements": "O O O O Si O O Si O O O Si O O Si O O Si O O O O O O O O O O Si O Si O Si O O Si O Si O O O O Si O Si O O Si O O Si Si Si O O Si O O O O O Si Si O Si Si O Si Si Si O O O O O O O O O O Hf Hf Hf Hf Hf O Hf O O Hf Hf O O O O O O O O Hf O O O Hf Hf O Hf O O Hf Hf O Hf O O Hf O O O O O O Hf O O Hf Hf Hf O O Hf Hf Hf O Hf O O O O O O O O O O O O O Mo O O Ta Mo O O O O Ta O O O O O O O O O Ta O Ta Ta O Ta", "tags": "01000010101100001000110010110110011101110110101010101000111111100011011021212121222121112212122222112212122111122221211112211211211122221111122111111111111111111111111111111", "positions_angstrom": [[1.927, 1.31, 7.697], [8.758, 8.41, 12.396], [3.949, 4.829, 5.925], [0.362, 1.265, 5.576], [1.901, 1.433, 6.064], [4.692, 8.739, 5.441], [5.206, 2.679, 10.034], [2.369, 4.428, 6.055], [0.367, 2.214, 12.277], [0.579, 6.617, 7.499], [2.209, 6.328, 10.105], [7.077, 4.418, 11.847], [9.398, 4.539, 7.276], [5.057, 4.369, 8.126], [8.849, 8.543, 6.121], [2.846, 0.21, 5.549], [0.672, 9.507, 12.228], [0.757, 1.27, 8.813], [10.086, 7.746, 5.4], [2.122, 8.178, 5.92], [8.361, 7.142, 10.119], [10.321, 6.456, 11.795], [7.41, 8.107, 5.488], [7.438, 3.297, 8.502], [5.646, 3.744, 12.394], [5.612, 6.641, 6.735], [4.607, 7.729, 9.315], [2.605, 8.75, 10.619], [5.364, 5.053, 6.695], [1.379, 4.468, 11.663], [4.697, 2.629, 11.585], [6.166, 9.104, 7.559], [8.04, 3.655, 7.025], [2.06, 0.034, 14.818], [10.46, 5.149, 9.572], [9.098, 8.343, 9.302], [9.86, 1.13, 8.008], [9.294, 2.21, 12.726], [5.077, 1.179, 12.161], [0.98, 2.588, 9.772], [2.357, 2.89, 5.502], [8.592, 9.725, 10.051], [8.751, 6.922, 11.702], [6.804, 4.389, 6.214], [1.478, 2.907, 11.3], [1.598, 4.3, 7.511], [4.327, 9.215, 12.477], [5.981, 8.136, 6.252], [6.706, 9.692, 11.874], [1.528, 5.65, 5.301], [5.23, 10.193, 11.57], [9.491, 1.085, 6.421], [6.078, 3.775, 9.234], [8.904, 10.156, 5.97], [3.611, 9.394, 7.747], [0.962, 7.053, 5.982], [8.288, 3.316, 12.041], [0.164, 8.257, 9.772], [6.678, 4.797, 10.323], [1.008, 0.133, 9.888], [3.707, 5.88, 14.1], [8.27, 9.815, 11.668], [3.429, 7.375, 10.369], [8.875, 8.168, 7.695], [4.966, 9.235, 8.638], [0.256, 5.11, 8.014], [2.239, 7.996, 13.628], [0.861, 5.7, 10.795], [3.306, 9.262, 6.148], [1.089, 9.255, 10.673], [5.094, 10.215, 9.914], [8.444, 2.309, 6.201], [2.534, 6.528, 24.637], [2.621, 7.827, 20.54], [2.53, 1.279, 24.64], [5.905, 9.284, 17.26], [6.032, 8.968, 24.696], [9.454, 5.451, 20.902], [4.279, 1.318, 22.686], [2.835, 2.563, 20.054], [9.532, 5.157, 23.166], [4.282, 2.572, 24.27], [0.783, 7.82, 24.268], [9.506, 4.494, 18.89], [7.781, 7.821, 24.267], [9.613, 8.101, 20.826], [0.844, 6.99, 20.605], [9.437, 0.505, 20.861], [7.781, 1.321, 22.685], [0.782, 2.57, 24.268], [1.016, 1.479, 20.483], [2.532, 8.969, 24.699], [1.149, 4.623, 15.082], [0.784, 4.042, 22.88], [0.778, 1.32, 22.684], [2.532, 3.72, 24.697], [9.531, 6.525, 24.638], [7.779, 6.571, 22.683], [9.364, 10.408, 17.369], [0.97, 7.069, 17.098], [6.03, 6.528, 24.638], [9.532, 3.716, 24.691], [2.565, 0.246, 21.131], [2.534, 10.407, 23.171], [6.197, 4.166, 19.359], [6.032, 1.279, 24.64], [6.032, 5.157, 23.167], [5.816, 2.619, 20.652], [7.679, 5.587, 18.934], [7.863, 6.867, 20.588], [4.233, 1.26, 20.58], [7.782, 9.294, 22.88], [6.032, 10.408, 23.17], [9.532, 8.965, 24.691], [6.032, 3.719, 24.694], [9.673, 9.596, 19.212], [4.28, 6.569, 22.681], [7.782, 8.462, 19.16], [9.973, 5.502, 16.995], [7.336, 1.16, 16.069], [6.125, 5.394, 21.045], [4.282, 4.042, 22.88], [4.282, 7.819, 24.268], [4.912, 8.134, 14.831], [9.33, 2.568, 14.352], [7.782, 2.572, 24.268], [4.217, 6.639, 20.544], [7.581, 1.49, 20.579], [4.282, 9.292, 22.881], [0.806, 0.232, 19.095], [3.265, 4.708, 15.731], [2.357, 4.29, 19.031], [9.534, 10.407, 23.168], [0.786, 9.293, 22.881], [2.532, 5.157, 23.168], [7.781, 4.044, 22.879], [4.784, 7.714, 18.77], [8.139, 3.139, 19.647], [2.9, 3.126, 17.205], [4.688, 0.202, 18.939], [2.806, 8.095, 16.795], [9.532, 1.275, 24.64], [0.781, 6.568, 22.683], [5.973, 7.926, 20.848], [3.062, 2.618, 11.574], [0.485, 3.181, 19.425], [3.167, 2.915, 14.648], [9.143, 3.162, 16.914], [3.894, 7.567, 13.417], [0.773, 5.679, 19.078], [9.801, 10.48, 14.674], [5.915, 0.963, 17.279], [9.948, 4.273, 15.512], [6.05, 0.014, 21.052], [2.492, 5.307, 20.988], [0.717, 1.803, 16.212], [2.306, 5.551, 17.244], [9.326, 1.208, 16.096], [4.793, 5.964, 16.484], [4.315, 5.002, 19.19], [4.278, 0.851, 16.324], [7.221, 0.443, 18.874], [8.982, 5.238, 14.549], [0.378, 8.043, 15.436], [0.389, 8.108, 18.637], [4.172, 6.799, 11.715], [8.753, 0.73, 12.293], [0.752, 9.402, 14.176], [7.685, 5.862, 12.349], [4.604, 7.796, 16.781], [6.024, 9.207, 19.371], [5.796, 2.719, 17.897], [2.609, 1.69, 15.874]]}, "structure_after_r2SCAN": {"cell_angstrom": [10.5, 10.5, 30.0], "elements": "O O O O Si O O Si O O O Si O O Si O O Si O O O O O O O O O O Si O Si O Si O O Si O Si O O O O Si O Si O O Si O O Si Si Si O O Si O O O O O Si Si O Si Si O Si Si Si O O O O O O O O O O Hf Hf Hf Hf Hf O Hf O O Hf Hf O O O O O O O O Hf O O O Hf Hf O Hf O O Hf Hf O Hf O O Hf O O O O O O Hf O O Hf Hf Hf O O Hf Hf Hf O Hf O O O O O O O O O O O O O Mo O O Ta Mo O O O O Ta O O O O O O O O O Ta O Ta Ta O Ta", "tags": "01000010101100001000110010110110011101110110101010101000111111100011011021212121222121112212122222112212122111122221211112211211211122221111122111111111111111111111111111111", "positions_angstrom": [[1.927, 1.31, 7.697], [8.762, 8.347, 12.379], [3.949, 4.829, 5.925], [0.362, 1.265, 5.576], [1.901, 1.433, 6.064], [4.692, 8.739, 5.441], [5.249, 2.62, 10.025], [2.369, 4.428, 6.055], [0.402, 2.157, 12.224], [0.579, 6.617, 7.499], [2.211, 6.279, 10.059], [7.102, 4.354, 11.83], [9.398, 4.539, 7.276], [5.057, 4.369, 8.126], [8.849, 8.543, 6.121], [2.846, 0.21, 5.549], [0.702, 9.386, 12.142], [0.757, 1.27, 8.813], [10.086, 7.746, 5.4], [2.122, 8.178, 5.92], [8.382, 7.084, 10.099], [10.34, 6.427, 11.778], [7.41, 8.107, 5.488], [7.438, 3.297, 8.502], [5.69, 3.654, 12.391], [5.612, 6.641, 6.735], [4.635, 7.698, 9.251], [2.636, 8.696, 10.517], [5.364, 5.053, 6.695], [1.395, 4.436, 11.656], [4.721, 2.561, 11.57], [6.166, 9.104, 7.559], [8.04, 3.655, 7.025], [2.163, -0.283, 14.688], [10.456, 5.119, 9.57], [9.1, 8.302, 9.292], [9.86, 1.13, 8.008], [9.328, 2.131, 12.648], [5.035, 1.103, 12.164], [0.986, 2.59, 9.75], [2.357, 2.89, 5.502], [8.574, 9.666, 10.039], [8.761, 6.862, 11.682], [6.804, 4.389, 6.214], [1.508, 2.882, 11.272], [1.598, 4.3, 7.511], [4.334, 9.08, 12.424], [5.981, 8.136, 6.252], [6.712, 9.653, 11.896], [1.528, 5.65, 5.301], [5.228, 10.117, 11.584], [9.491, 1.085, 6.421], [6.074, 3.754, 9.228], [8.904, 10.156, 5.97], [3.611, 9.394, 7.747], [0.962, 7.053, 5.982], [8.328, 3.262, 11.996], [0.176, 8.227, 9.702], [6.659, 4.769, 10.329], [1.023, 0.116, 9.866], [3.747, 5.656, 13.93], [8.271, 9.75, 11.654], [3.449, 7.317, 10.28], [8.875, 8.168, 7.695], [4.966, 9.235, 8.638], [0.256, 5.11, 8.014], [2.265, 7.742, 13.434], [0.874, 5.662, 10.781], [3.306, 9.262, 6.148], [1.121, 9.207, 10.593], [5.104, 10.179, 9.928], [8.444, 2.309, 6.201], [2.667, 6.144, 24.429], [2.756, 7.441, 20.344], [2.663, 0.895, 24.432], [6.059, 8.933, 17.059], [6.164, 8.585, 24.487], [9.589, 5.076, 20.708], [4.412, 0.935, 22.477], [2.976, 2.184, 19.819], [9.665, 4.773, 22.957], [4.415, 2.188, 24.062], [0.916, 7.437, 24.059], [9.642, 4.127, 18.693], [7.914, 7.438, 24.059], [9.738, 7.727, 20.641], [0.975, 6.608, 20.41], [9.572, 0.134, 20.656], [7.914, 0.937, 22.477], [0.915, 2.187, 24.06], [1.162, 1.116, 20.283], [2.665, 8.585, 24.491], [1.229, 4.345, 14.889], [0.916, 3.659, 22.671], [0.911, 0.936, 22.475], [2.665, 3.336, 24.489], [9.664, 6.142, 24.429], [7.912, 6.187, 22.474], [9.5, 10.159, 17.247], [1.116, 6.751, 16.923], [6.163, 6.144, 24.429], [9.665, 3.333, 24.482], [2.708, -0.117, 20.926], [2.667, 10.023, 22.962], [6.333, 3.797, 19.162], [6.164, 0.895, 24.432], [6.165, 4.774, 22.958], [5.948, 2.246, 20.454], [7.81, 5.226, 18.738], [7.995, 6.501, 20.387], [4.366, 0.889, 20.368], [7.914, 8.91, 22.671], [6.165, 10.024, 22.962], [9.665, 8.582, 24.483], [6.165, 3.335, 24.486], [9.82, 9.242, 19.036], [4.413, 6.185, 22.472], [7.92, 8.104, 18.96], [10.072, 5.236, 16.836], [7.474, 0.85, 15.877], [6.26, 5.021, 20.841], [4.414, 3.658, 22.672], [4.414, 7.436, 24.059], [5.043, 7.841, 14.654], [9.375, 2.404, 14.279], [7.915, 2.188, 24.06], [4.354, 6.266, 20.341], [7.707, 1.127, 20.376], [4.415, 8.908, 22.673], [0.967, -0.144, 18.911], [3.382, 4.409, 15.502], [2.494, 3.926, 18.826], [9.666, 10.023, 22.96], [0.919, 8.91, 22.673], [2.665, 4.773, 22.959], [7.914, 3.66, 22.67], [4.924, 7.354, 18.571], [8.276, 2.774, 19.465], [3.05, 2.797, 17.02], [4.819, -0.168, 18.729], [2.953, 7.749, 16.606], [9.665, 0.891, 24.432], [0.914, 6.184, 22.475], [6.109, 7.552, 20.652], [3.09, 2.597, 11.516], [0.626, 2.814, 19.224], [3.289, 2.613, 14.447], [9.29, 2.897, 16.79], [3.945, 7.357, 13.274], [0.908, 5.309, 18.882], [9.899, 10.26, 14.553], [6.06, 0.602, 17.075], [10.029, 4.065, 15.34], [6.181, -0.367, 20.843], [2.629, 4.926, 20.784], [0.864, 1.503, 16.036], [2.415, 5.2, 17.029], [9.462, 0.965, 15.986], [4.929, 5.622, 16.27], [4.455, 4.643, 18.986], [4.434, 0.532, 16.096], [7.346, 0.085, 18.676], [9.09, 5.072, 14.395], [0.458, 7.758, 15.316], [0.54, 7.758, 18.473], [4.248, 6.667, 11.564], [8.78, 0.666, 12.235], [0.823, 9.136, 14.064], [7.7, 5.802, 12.332], [4.749, 7.452, 16.588], [6.162, 8.842, 19.17], [5.937, 2.35, 17.713], [2.758, 1.388, 15.695]]}, "run_times": ["melt and quench of 2 cells with the learned potential PET-MAD, 64 runs (173 atoms): 2,261 to 5,002 s each on 4 vCPUs (AMD EPYC, Intel Xeon).", "r²SCAN relaxation, 128 runs (173 atoms): 143 to 1,154 s each on 16 vCPUs (AMD EPYC, Intel Xeon).", "HSE06 single point, 4 runs (173 atoms): 465 to 1,065 s each on 16 vCPUs (AMD EPYC, Intel Xeon)."]}